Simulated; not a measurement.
{"formula": "Hg9O2F14", "space_group": "P-3", "property": "orbital make-up of the electronic states", "method": {"name": "r²SCAN+rVV10, with Löwdin's projections of the states", "program": "our DFT code", "known_error": "In our tests on 61 crystals, our DFT code and VASP agreed within 0.05 eV on a centre and 1 point on a share nine times in ten, but another choice of orbitals often changes a share by 10 to 60% of itself, and typically moves a centre by 0.1 eV, or by 0.3 for an early metal's d and 0.7 for a metal's p."}, "notes": ["Our DFT code projects the states on free atoms' orbitals, made orthogonal by Löwdin's method, and our own script averages over energy, so counts and shares are approximate.", "A shell's centre is the mean energy of the middle 80% of its filled states, over all its element's atoms, and its marks are the means around their 10% and 90% points. Its count includes its share of the bonds, so a formally empty shell has one too.", "What a shell has below the lowest energy that is counted, as in the 2s bands of N, O and F, is left out, so its count can be short.", "Energies are from the valence-band top, and states are counted down to −12 eV, or −17 for Hg 5d. A shell may have gaps between its marks, so its centre is a mean and needn't be a level. Weight in a distant band can pull a mark far out, and the centre too.", "The shares of the highest filled and the lowest empty state are means over any states that are degenerate with them. Those within 0.3 eV can differ, since a flatter band nearby can outweigh that state.", "These states are calculated without spin–orbit coupling, which would split Hg 5d.", "The remaining notes are on the crystal's structure and ground state.", "With spin–orbit coupling a gap in r²SCAN+rVV10 is usually too narrow, so it needn't be nearer the real one than the gap without."], "caution": "Some of these results are doubtful; see the notes after them.", "values": {"filled_shells": {"Hg 5d": {"electrons_per_atom": 9.9, "centre_eV": -4.09, "lower_mark_eV": -5.6, "upper_mark_eV": -1.5}, "O 2p": {"electrons_per_atom": 5.1, "centre_eV": -2.67, "lower_mark_eV": -6.1, "upper_mark_eV": -0.2}, "F 2p": {"electrons_per_atom": 5.7, "centre_eV": -2.83, "lower_mark_eV": -5.2, "upper_mark_eV": -0.9}}, "shares_within_0.3_eV_of_the_valence_band_top_percent": {"F 2p": 37, "Hg 5d": 31, "O 2p": 25, "the rest": 7}, "shares_within_0.3_eV_of_the_conduction_band_bottom_percent": {"F 2p": 9, "Hg 5d": 6, "O 2p": 3, "the rest": 82}, "shares_of_the_highest_filled_state_percent": {"F 2p": 37, "Hg 5d": 31, "O 2p": 26, "the rest": 7}, "shares_of_the_lowest_empty_state_percent": {"Hg 5d": 7, "F 2p": 7, "O 2p": 2, "the rest": 84}}, "structure": {"cell": {"a": 6.662, "c": 9.857}, "sites": [["Hg", "1a", 0, 0, 0], ["Hg", "2d", "1/3", "2/3", 0.0358], ["Hg", "6g", 0.0398, 0.3503, 0.3341], ["O", "2d", "1/3", "2/3", 0.2661], ["F", "2c", 0, 0, 0.2383], ["F", "6g", 0.049, 0.6838, 0.9117], ["F", "6g", 0.0839, 0.3715, 0.59]], "relaxed_in": "r²SCAN+rVV10", "starting_structure": "a calculated one from the Alexandria database"}, "ground_state": {"method": "r²SCAN+rVV10", "program": "our DFT code", "energy_above_hull_meV_per_atom": 19, "magnetic_order": "none"}, "notes_on_the_results": {"notes": ["The rest of the states lies in shells that aren't named, such as most elements' outer s, or in no orbital, as between the atoms. At the conduction-band bottom it is so large that the named shells are a poor description. Most metals' empty p shells aren't projected on, so their neighbours' counts and shares take in part of that weight.", "The remaining notes are on the crystal's structure and ground state.", "The ground state's band edges weren't searched for again with spin–orbit coupling, so its gap with that may be too wide.", "At its size, the gap in r²SCAN+rVV10 is typically 20 to 40% too narrow, by our tests, and can be under half the real one."]}, "run_times": {"this_property": ["Our DFT code, r²SCAN+rVV10 single point with density of states (25 atoms, 75 k-points, 600-point k-mesh for the density of states): 23 s on 16 vCPUs (AMD EPYC)."]}}